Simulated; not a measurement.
{"formula": "Sr2AuTe", "space_group": "Cmcm", "property": "relaxed structure and formation energy", "method": {"name": "r²SCAN+rVV10", "program": "dft"}, "notes": ["A learned potential took the relaxation's first steps, and DFT finished it. No distortion of lower symmetry was looked for, except any that an order of spins or orbitals brings, so the crystal may be unstable against one.", "The values with spin–orbit coupling rest on a further run, with no atom moved. All the others leave it out.", "The hull is built from a list of measured and predicted phases of these elements, in the same method. Most of those were relaxed by a learned potential and then loosely by DFT, which in a few left the potential's cell as it was.", "In our tests the cohesive energies of 22 transition metals missed by 0.4 eV per atom on average, and a compound carries its elements' errors in proportion.", "The states at the Fermi level are averaged over about 0.1 eV.", "A label such as Sr1 counts that element's sites, in the structure's order.", "The formation energy is relative to fcc Sr (ferromagnetic in r²SCAN+rVV10, unlike the real metal; the moments lower that metal by about 8 meV per Sr atom), fcc Au and trigonal Te.", "Our list of phases has no other structure of this formula, so none was compared."], "structure": {"cell": {"a": 4.525, "b": 25.039, "c": 4.711}, "sites": [["Sr", "4c", 0, 0.0601, 0.25], ["Sr", "4c", 0, 0.3232, 0.25], ["Au", "4c", 0, 0.4648, 0.25], ["Te", "4c", 0, 0.1893, 0.25]], "relaxed_in": "r²SCAN+rVV10", "before_relaxation": {"source": "a calculated one from the Alexandria database", "space_group": "Cmcm", "cell": {"a": 4.564, "b": 25.361, "c": 4.764}, "sites": [["Sr", "4c", 0, 0.0602, 0.25], ["Sr", "4c", 0, 0.3222, 0.25], ["Au", "4c", 0, 0.4632, 0.25], ["Te", "4c", 0, 0.1892, 0.25]]}}, "values": {"formation_energy_eV_per_atom": -1.321, "energy_above_hull_meV_per_atom": 91, "cohesive_energy_eV_per_atom": 3.87, "band_gap_eV": 0.0, "states_at_fermi_level_per_eV_per_atom": 0.43, "unenhanced_sommerfeld_coefficient_mJ_per_K2_per_mol_of_atoms": 1.02, "density_g_per_cm3": 6.22, "volume_Å3_per_atom": 33.36, "magnetic_order": "none", "formation_energy_with_spin_orbit_eV_per_atom": -1.315, "band_gap_with_spin_orbit_eV": 0.0, "states_at_fermi_level_with_spin_orbit_per_eV_per_atom": 0.51, "dimensions_of_bonding": 3, "is_polar": false, "nearest_neighbours_Å": {"Au–Au": 2.94, "Sr–Te": 3.23}, "neighbours": {"Sr1": "1 Te at 3.23 Å and 6 Au (2 at 3.29 and 4 at 3.33 Å)", "Sr2": "5 Te (4 at 3.28 and 1 at 3.35 Å) and 1 Au at 3.55 Å", "Au": "2 Au at 2.94 Å (106° apart) and 7 Sr (2 at 3.29, 4 at 3.33 and 1 at 3.55 Å)", "Te": "6 Sr (1 at 3.23, 4 at 3.28 and 1 at 3.35 Å) [TeSr₆ octahedron, angles 85 to 95°]"}, "shortest_distances_of_other_pairs_Å": {"Sr–Sr": 3.82}, "lowest_mixture_of_other_formulas": [{"formula": "SrAu", "space_group": "P2_1/m", "share_of_atoms": 0.5, "formation_energy_eV_per_atom": -0.783, "structure_is_from": "the Materials Project"}, {"formula": "SrTe", "space_group": "Fm-3m", "share_of_atoms": 0.5, "formation_energy_eV_per_atom": -2.04, "structure_is_from": "the Materials Project"}], "energy_above_that_mixture_meV_per_atom": 91}, "notes_on_the_results": {"notes": ["Through its 1 Te, Sr1 shares corners with 5 Sr (Sr–Te–Sr 85 to 180°). Through its 5 Te, Sr2 shares edges with 8 Sr, and corners with 9 Sr (Sr–Te–Sr 85 to 180°). That count leaves out Au.", "No moments survive from a start with parallel spins. The first, coarse run had moments, which died in the relaxation."], "on_the_method": {"known_error": "On compounds with a large volume per atom in our tests, it missed measured formation enthalpies by 0.06 eV per atom and volumes by 1.7% on average. Its competing phases and elements may have used any of our builds. Put on one zero, their energies agreed within 0.13 meV per atom in nine of ten, but about one magnetic run in fifty ended in another state."}}, "run_times": {"relaxation_and_ground_state": ["The learned potential PET-MAD, first guess at the structure, which DFT may not use (8 atoms): 16 s on 4 vCPUs (AMD EPYC).", "r²SCAN+rVV10 single point, 2 runs (8 atoms): 10 s (160 k-points, light settings) and 12 s (30 k-points, spin-polarised) on 4 vCPUs (AMD EPYC).", "r²SCAN+rVV10 single point, 2 runs (8 atoms): 7 s (432 k-points) and 7 s (160 k-points, spin-polarised, light settings) on 16 vCPUs (AMD EPYC).", "r²SCAN+rVV10 relaxation, 3 runs (8 atoms): from 10 s (432 k-points, 4 steps) to 16 s (160 k-points, spin-polarised, 5 steps) on 16 vCPUs, summing to 40 s.", "r²SCAN+rVV10 single point with band energies (8 atoms, 243 k-points, bands at 152 k-points): 9 s on 16 vCPUs (AMD EPYC).", "r²SCAN+rVV10 single point with density of states (8 atoms, 100 k-points, 800-point k-mesh for the density of states): 9 s on 16 vCPUs (AMD EPYC).", "r²SCAN+rVV10+SOC single point with density of states (8 atoms, 100 k-points, 800-point k-mesh for the density of states): 90 s on 16 vCPUs (Intel Xeon).", "Together these used 46 vCPU-minutes."]}}